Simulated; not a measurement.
{"formula": "RhIn6Bi2", "space_group": "P-62m", "property": "plasma frequency and Fermi velocity", "method": {"name": "r²SCAN+rVV10", "program": "The DFT code and BoltzTraP2 26.3.1", "known_error": "In our tests on 28 metals, its plasma frequencies missed the measured ones by 13% in the median and were mostly too high, most of all in the magnets Fe and FeSn, at 1.7 and 2.6 times the measured."}, "notes": ["BoltzTraP2 interpolated the bands from 528 irreducible k-points. The sums over the Fermi surface are at 300 K, without spin–orbit coupling. The plasma frequency is Drude's, unscreened. All electrons are taken to have one mean free path λ, which isn't calculated. Correlations that make electrons heavier are left out."], "values": {"plasma_frequency_eV": 5.0, "rms_fermi_velocity_1e5_m_per_s": 7.9, "resistivity_times_mean_free_path_1e-16_ohm_m2": 16.2, "lowest_plasma_frequency_eV": 4.95, "highest_plasma_frequency_eV": 5.1, "resistivity_times_mean_free_path_along_best_axis_1e-16_ohm_m2": 15.6, "resistivity_times_mean_free_path_along_worst_axis_1e-16_ohm_m2": 16.5}, "structure": {"cell": {"a": 7.919, "c": 4.228}, "sites": [["Rh", "1a", 0, 0, 0], ["In", "3f", 0.355, 0, 0], ["In", "3g", 0.7683, 0, 0.5], ["Bi", "2d", "1/3", "2/3", 0.5]], "relaxed_in": "r²SCAN+rVV10", "starting_structure": "a calculated one from the Alexandria database"}, "ground_state": {"method": "r²SCAN+rVV10", "program": "dft", "energy_above_hull_meV_per_atom": 77, "magnetic_order": "none"}, "notes_on_the_results": {"notes": ["The plasma frequency is 4.95 eV in the ab plane and 5.10 along c, with a root mean square of 5.00. On their own k-mesh, these sums have 0.39 states per eV and atom at the Fermi level.", "The resistivity times λ is 16.5 × 10⁻¹⁶ Ω m² in the ab plane and 15.6 along c, with a harmonic mean of 16.2."]}, "run_times": {"this_property": ["r²SCAN+rVV10 single point with band energies (9 atoms, 225 k-points, bands at 42 k-points): 24 s on 4 vCPUs (AMD EPYC).", "r²SCAN+rVV10 single point with band energies, 6 runs (9 atoms, 225 k-points): from 12 s (bands at 108 k-points) to 31 s (bands at 320 k-points) on 16 vCPUs (AMD EPYC), summing to 2.2 min.", "BoltzTraP2, band interpolation and Boltzmann transport, 4 runs (9 atoms): from 7 s (7 bands, 42 irreducible k-points) to 14 s (7 bands, 228 irreducible k-points) on 4 vCPUs (AMD EPYC), summing to 43 s.", "Together these used 40 vCPU-minutes."]}}